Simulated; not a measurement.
{"formula": "Cu9Fe9S16", "space_group": "P-42m", "property": "surface energy and work function", "of": {"face": "(1 1 0)", "terminations": ["Cu2Fe2S4, with Cu2Fe2S4 at 1.82 Å and Cu3Fe3S4 at 3.72 Å beneath it as cut", "Cu2Fe2S4, with Cu3Fe3S4 at 1.89 Å beneath it as cut"]}, "method": {"name": "r²SCAN on a slab", "program": "dft", "known_error": "In our r²SCAN tests on four faces of Fe and Ni, work functions were 0.25 to 1.0 eV too low, and Fe's mean surface energy matched measurement; other magnets' are untested."}, "notes": ["The slab was started in the crystal's magnetic order, and no other was tried at the face.", "The surface stress is rough: in our test on one face of a metal, it went from 0.8 to 1.9 N/m with the mesh and the thickness.", "The moments are sizes, for each element's outermost atoms, however deep those lie. Each is within a sphere whose radius is about 0.4 of its atom's shortest bond, so a change in that bond at the face changes the value by that alone.", "The cut breaks 5.0 Cu–S (2.28 to 2.34 Å) and 5.0 Fe–S (2.25 to 2.26 Å) bonds per nm², for the two new faces together.", "The slab's two sides differ, so its energy and stress are their means, and any pair of numbers is in the order of the terminations.", "The slab is bare and stoichiometric. A learned potential (PET-OMat) chose its cut and starting positions, from which r²SCAN relaxed it, with its middle held. A reconstruction may have been missed, and no other thickness was tried.", "The remaining notes are on the crystal's structure and ground state.", "In square sheets of Fe in tetrahedra, r²SCAN gives moments that are too large, and often a gap. Real crystals with such sheets are mostly metals, with smaller moments or, as in FeSe and LiFeAs, no magnetic order.", "r²SCAN can give a metal moments that are too large, or that the real one lacks, and can choose the wrong order."], "caution": "The crystal's structure or ground state is in some doubt; see the notes after the results.", "values": {"mean_surface_energy_J_per_m2": 0.58, "work_function_eV": [5.77, 5.41], "mean_tensile_surface_stress_averaged_over_directions_N_per_m": 0.2, "outer_atoms_move_out_from_slab_middle_A": [{"S": {"least": 0.03, "greatest": 0.21}, "Cu": {"least": -0.69, "greatest": -0.51}, "Fe": -0.7}, {"S": {"least": -0.1, "greatest": 0.42}, "Fe": -0.51, "Cu": -0.53}], "moment_within_spheres_of_topmost_atoms_μB": [{"Fe": 3.17}, {"Fe": 3.04}], "their_moment_within_spheres_in_the_crystal_μB": [{"Fe": 3.38}, {"Fe": 3.18}]}, "structure": {"cell": {"a": 10.511, "c": 5.37}, "sites": [["Cu", "1a", 0, 0, 0], ["Cu", "4j", 0.2428, 0.5, 0.5], ["Cu", "4n", 0.2516, 0.2516, 0.0109], ["Fe", "1b", 0.5, 0.5, 0.5], ["Fe", "1c", 0, 0, 0.5], ["Fe", "1d", 0.5, 0.5, 0], ["Fe", "2e", 0.5, 0, 0], ["Fe", "4k", 0.2581, 0, 0.5], ["S", "4n", 0.1272, 0.1272, 0.7434], ["S", "4n", 0.3754, 0.3754, 0.7486], ["S", "8o", 0.1232, 0.3752, 0.2436]], "relaxed_in": "r²SCAN", "starting_structure": "a measured one from the Crystallography Open Database", "slab": {"atoms": 68, "thickness_A": 14.9, "surface_cell": {"a": 5.37, "b": 14.86, "gamma": 90.0}}}, "ground_state": {"method": "r²SCAN", "program": "dft", "energy_above_hull_meV_per_atom": 32, "magnetic_order": "ferrimagnetic", "kind_of_order_is_decided_in_this_method": false}, "notes_on_the_results": {"notes": ["Another cut of this face gives 0.72 J/m², as the mean of its two sides.", "The remaining notes are on the crystal's structure and ground state.", "The magnetic order is undecided, since the lowest states are too close to rank with confidence.", "In its magnetic order, a distortion strains the crystal by up to 0.6% and shifts atoms by up to 0.03 Å, which is averaged out in the structure that is given."]}, "run_times": {"this_property": ["The learned potential PET-OMat, first guess at the structure, which DFT may not use (34 atoms): 9 s on 4 vCPUs (Intel Xeon).", "The learned potential PET-OMat, screening and relaxations of candidate slabs, 4 runs: from 68 s (at most 96 atoms, 1 face) to 3.3 min (at most 115 atoms, 5 faces) on 16 vCPUs, summing to 8.6 min.", "r²SCAN relaxation in a fixed cell, 4 runs (spin-polarised, cell with vacuum): from 2.7 min (34 atoms, 28 k-points, 6 steps) to 20 min (68 atoms, 21 k-points, 10 steps) on 16 vCPUs, summing to 47 min.", "r²SCAN single point, 7 runs (spin-polarised): from 2.5 min (34 atoms, 66 k-points, cell with vacuum) to 12 min (68 atoms, 44 k-points, cell with vacuum) on 16 vCPUs (AMD EPYC), summing to 53 min.", "r²SCAN single point with band energies (68 atoms, 36 k-points, bands at 14 k-points, spin-polarised, cell with vacuum): 12 min on 16 vCPUs (AMD EPYC).", "Together these used 32 vCPU-hours.", "These runs were for 4 cuts of its faces together."]}}